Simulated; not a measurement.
{"formula": "MnCr2WO8", "space_group": "Cmmm", "property": "refractive index and optical absorption", "method": {"name": "r²SCAN+U by independent particles, moved to HSE06's gap, without excitons, local fields, phonons or spin–orbit coupling", "program": "our DFT code", "known_error": "We have no test on magnets, and in our tests on 54 other crystals with direct gaps over 1.2 eV, it missed the refractive index measured below the gap by 3% on average."}, "notes": ["The onsets share the error of HSE06's gap. In our tests on 44 magnetic insulators of 3d metals, HSE06 missed the measured gap, mostly an edge of absorption, by 0.7 eV on average, and was usually too wide.", "The remaining notes are on the crystal's structure and ground state.", "In our tests on oxides, the gap in r²SCAN with a U missed measured ones by 0.5 eV on average, and was about as often too wide as too narrow.", "r²SCAN+U can choose the wrong magnetic order, or give one to a crystal that really has none."], "caution": "Some of these results are doubtful; see the notes after them.", "values": {"refractive_index_at_long_wavelengths": 2.6, "electronic_permittivity": 6.73, "refractive_index_at_589_nm": 3.18, "refractive_index_at_589_nm_by_polarisation": {"along a": 3.16, "along b": 3.27, "along c": 3.12}, "birefringence_at_long_wavelengths": 0.312, "birefringence_at_589_nm": 0.677, "abbe_number": null, "onset_of_direct_absorption_at_1_per_μm_eV": 2.01, "onset_above_band_gap_eV": 0.32, "onset_of_direct_absorption_at_10_per_μm_eV": 2.48, "direct_absorption_at_589_nm_per_μm": 5.9, "efficiency_of_an_ideal_solar_cell_0.5_μm_thick_by_direct_absorption_percent": 19.5}, "structure": {"cell": {"a": 6.347, "b": 6.492, "c": 5.895}, "sites": [["Mn", "2a", 0, 0, 0], ["Cr", "4l", 0, 0.5, 0.241], ["W", "2d", 0, 0, 0.5], ["O", "4g", 0.2954, 0, 0], ["O", "4h", 0.3004, 0, 0.5], ["O", "8n", 0, 0.192, 0.2526]], "relaxed_in": "r²SCAN+U (U = 1.7 eV on Mn, 1 eV on Cr and 3 eV on W)", "starting_structure": "a calculated one from the Alexandria database"}, "ground_state": {"method": "r²SCAN+U", "program": "our DFT code", "energy_above_hull_meV_per_atom": 41, "magnetic_order": "antiferromagnetic"}, "repeats": [{"of": "an absorption spectrum", "report": ["Where the record gives no value, any figure that this repeat has for it isn't a value either.", "Optical spectrum by independent particles, in VASP with r²SCAN+U, on the structure that r²SCAN+U relaxed in our DFT code, without excitons, local fields, phonons or spin–orbit coupling. It takes from our DFT code what the highest bands add to ε₁. VASP's own direct gap at our DFT code's k-point is 0.79 eV, against 0.79 in our DFT code. VASP's spectrum is moved to the first run's gaps in HSE06, which weren't repeated here.", "It gives: Kane energy of the transition across the least direct gap, 0.00 eV; photon energy at which absorption reaches 1 per μm, 2.04 eV; height of the onset of absorption above the band gap, 0.35 eV; absorption coefficient at 589 nm, 2.99 per μm; spread of the onset of absorption between polarisations, 0.07 eV; refractive index at 589 nm, 3.09; electronic permittivity by independent particles, 6.60; long-wave birefringence by independent particles, 0.308; limiting solar efficiency of a film 500 nm thick, 18.4%.", "The following aren't converged in VASP, but are given, since they differ from our DFT code's by far more than they change between VASP's k-meshes: absorption coefficient at 589 nm (3.31 per μm on the coarser mesh).", "What follows moves so much on a coarser k-mesh that VASP's result doesn't count as converged, and so it is set aside: birefringence at 589 nm, 0.576 (0.544 on the coarser).", "The order of its spins splits polarisations that the printed crystal makes alike, so we don't rely on its spread of the onsets.", "A run of VASP's spectrum on a denser k-mesh didn't finish."]}], "notes_on_the_results": {"notes": ["Every transition is moved up by 0.92 eV, which makes the least direct gap 1.71 eV, as in HSE06. The band gap in HSE06 is 1.69 eV, and without phonons nothing is absorbed between the two.", "The transition across r²SCAN+U's least direct gap is forbidden or nearly so: its Kane energy 2|p|²/m is under 0.01 eV. No transition at that point up to 3.0 eV higher has a mean Kane energy of 1 eV.", "Direct absorption that is under 1 per μm, but can still matter in a thick piece, begins at the least direct gap of 1.71 eV.", "The polarisations' onsets lie close together: their spread, from where one reaches 1 per μm to where all do, is 0.08 eV.", "Up to 9 eV, the mean ε₂, smoothed by 0.1 eV, has peaks of 3.4 at 2.6 eV, 5.2 at 3.9 eV and 8.5 at 5.6 eV.", "Light of 589 nm lies above the direct gap, so the index there is the real part of a complex one, which we haven't tested and which can change fast with the wavelength. The mean index rises by 0.0916 from 656 to 486 nm, for an Abbe number of 23.8, which doesn't count, since the crystal absorbs at or near those wavelengths.", "Sunlight (AM1.5G) offers 22.9 mA/cm² above the band gap of 1.69 eV, of which a film 500 nm thick on a mirror, with no reflection at its front, absorbs 15.4. With only the radiative loss of a perfect absorber with that gap, a film's efficiency would be 19.5%. That is as uncertain as the absorption near the edge.", "The shift exceeds the gap that it corrects, so the strength of the absorption near the edge is uncertain. Where that absorption is strong, the index is uncertain too, even at long wavelengths. In a magnet one shift for all transitions is crude, and those within an ion's own shell, which colour many such crystals, are missing. Its magnetic order, with its orbitals, has less symmetry than the given structure, and so adds to any difference between polarisations. Domains, or warmth, would average that part out. If p, d or f levels of W form a band edge, spin–orbit coupling mixes them, which can brighten a weak or forbidden transition, though not one that parity forbids.", "The order of its spins splits polarisations that the given structure makes alike, so the spread of the onsets is unsure, and the birefringence may owe something to that order."]}, "run_times": {"this_property": ["Our DFT code, HSE06 single point with band energies (24 atoms, 30 k-points, bands at 9 k-points, spin-polarised): 35 s on 16 vCPUs (AMD EPYC).", "Our DFT code, r²SCAN+U single point with independent-particle optics (24 atoms, 144 k-points, 72-point k-mesh for the optics, 204 bands, k·p interpolation between the k-points, spin-polarised): 4.2 min on 16 vCPUs (Intel Xeon).", "Our DFT code, r²SCAN+U single point with independent-particle optics (24 atoms, 144 k-points, 1 k-point for the optics, 70 empty bands, spin-polarised): 36 s on 16 vCPUs (AMD EPYC).", "Together these used 86 vCPU-minutes."]}}